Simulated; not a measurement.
{"formula": "SrAu2GeSe4", "space_group": "I222", "property": "second-order optical susceptibility", "method": {"name": "r²SCAN perturbation theory to third order, for the electrons at low frequency with the ions held, on the structure from r²SCAN+rVV10", "program": "The DFT code, with our own scripts for the figures over directions", "known_error": "In our tests on CdTe, ZnGeP₂, GaAs and ZnO, whose gaps in r²SCAN are under 1.5 eV, the largest entries were 1.2, 1.2, 1.35 and 3.2 times those measured with infrared light (ZnO's by Zu et al., arXiv:2304.14532), and a smaller entry was far rougher."}, "notes": ["The response has local fields but no excitons, and keeps r²SCAN's own gap, which is about 0.7 eV on its k-mesh, though a mesh can miss the band edges.", "d is half of χ⁽²⁾, in Voigt's notation with x, y and z along a, b and c. Symmetry, and Kleinman's at low frequency, gives the entries that aren't listed, and all change sign in the inverted crystal.", "A powder's d is Kurtz and Perry's root mean square over orientations, which ignores phase matching. The largest d is a size, without its sign.", "The values leave out spin–orbit coupling."], "caution": "The crystal's structure or ground state is in some doubt; see the notes after the results.", "values": {"powder_d_pm_per_V": 24.2, "largest_d_with_pump_and_harmonic_polarised_alike_pm_per_V": 33.1, "light_polarised_for_that_d": "at θ = 55° from z and φ = 45° from x", "d_pm_per_V": {"d14": -28.7}, "refractive_indices_for_light_polarised": {"along a": 2.942, "along b": 2.5, "along c": 2.755}, "miller_ratio_pm_per_V": 0.088}, "structure": {"cell": {"a": 6.666, "b": 7.751, "c": 8.175}, "sites": [["Sr", "2a", 0, 0, 0], ["Au", "4h", 0.5, 0.3103, 0], ["Ge", "2d", 0, 0.5, 0], ["Se", "8k", 0.2009, 0.3219, 0.1726]], "relaxed_in": "r²SCAN+rVV10", "starting_structure": "a calculated one, made by putting other elements into a structure from the Materials Project or the Crystallography Open Database and relaxing it with the learned potential PET-OMat"}, "ground_state": {"method": "r²SCAN+rVV10", "program": "dft", "energy_above_hull_meV_per_atom": 33, "magnetic_order": "none"}, "notes_on_the_results": {"notes": ["Miller's ratio is the powder's d over the cube of the mean linear susceptibility. The run bounds its own numerical error at 0.01 pm/V in an entry of d.", "The remaining notes are on the crystal's structure and ground state.", "At its size, the gap in r²SCAN+rVV10 is typically 20 to 40% too narrow, by our tests, and can be under half the real one."]}, "run_times": {"this_property": ["r²SCAN DFPT Raman tensors and χ⁽²⁾ with their ground state (8 atoms, 4×4×4 k-mesh, 8×8×8 k-mesh for the density and further k-points of its own for the field's response): 7.6 min on 16 vCPUs (AMD EPYC)."]}}